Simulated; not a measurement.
{"title": "HCl turning OH into H₂O, with H₂O as the proton's relay, on aminated monoclinic HfO₂(001), with 3.8 bridging NH₂ and 3.8 bridging OH per nm²", "sort": "an anion's removal by an acid", "process": "chemical etching, by neutral molecules or atoms in a vacuum, with no ions, light or solvent", "equation": "*Hf + *OH + HCl(g) + H₂O(g) → *Hf–Cl + H₂O(g) + H₂O(g)", "notation": "A star marks an atom that is bound to the rest of the solid, a dot a dangling bond, and (g) one molecule or atom in the gas.", "surface": "aminated monoclinic HfO₂(001), with 3.8 bridging NH₂ and 3.8 bridging OH per nm².", "molecules": ["HCl, hydrogen chloride", "H₂O, water"], "series": [{"series": "A molecule parts over two of the surface's atoms (the proton's relay: H₂O; the surface: aminated monoclinic HfO₂(001), with 3.8 bridging NH₂ and 3.8 bridging OH per nm²; the atoms to which its halves are drawn: Hf and OH)", "what_changes": "the etchant", "here": "HCl"}, {"series": "A molecule parts over two of the surface's atoms (the etchant: HCl; the surface: aminated monoclinic HfO₂(001), with 3.8 bridging NH₂ and 3.8 bridging OH per nm²; the atoms to which its halves are drawn: Hf and OH)", "what_changes": "the proton's relay", "here": "H₂O"}, {"series": "A molecule parts over two of the surface's atoms (the etchant: HCl; the proton's relay: H₂O; the atoms to which its halves are drawn: a cation and OH)", "what_changes": "the surface and its site", "here": "aminated monoclinic HfO₂(001), with 3.8 bridging NH₂ and 3.8 bridging OH per nm²; Hf and OH"}], "method": {"slab": "The slab was cut from the bulk crystal, with 4 trilayers, of which the lowest is held. NH₃ was split on it, at places that were sought with the learned potential PET-MAD and ranked in r²SCAN+rVV10. Its back has the same ending, which is held too. For this record DFT relaxed all but the 40 held atoms of the slab's 128 (Hf₃₂N₈H₂₄O₆₄), in a periodic cell of 10.18 by 10.37 Å at 90° (1.06 nm²) that is 27.5 Å high.", "dft": "Plane-wave PAW DFT, with a cutoff of 540 eV (around which the plane waves fade out), the Γ point alone, Gaussian smearing of 0.01 eV and a dipole correction. Each gas is one molecule in a box, at the same cutoff. Structures were converged on r²SCAN+rVV10's own forces, to 0.03 eV/Å unless a doubt says otherwise, by our optimiser, in which a learned potential only chooses the next point. Each energy is then a single point with a search for lower electronic states, magnetic ones included. The values in HSE06-D3(BJ), rev-vdW-DF2, RPBE and ωB97M-V are such single points on r²SCAN+rVV10's structures, and not those methods' own minima or saddles. RPBE has no dispersion term, so can put a state that dispersion binds, as it does a large adsorbed molecule, far too high. The values on a finer k-mesh are single points on the same structures.", "search": "Paths were searched with the potential PET-MAD (PET-MAD-S 1.6, learned from r²SCAN without spin), with D3(BJ) added. From 4 choices of reacting atoms it relaxed 182 poses with the bonds half made, tried to climb from 13 of them to saddles, and drove the bonds from 16 other starts, and found 11 paths, repeats included. The choices were of these sorts: over two bonded atoms; over two atoms that aren't bonded. 2 of the lowest paths were then tried in DFT. The record gives one that runs downhill from the gas if there is one, and otherwise the lowest, preferring those without side reactions. Each saddle has a negative curvature in DFT, and was followed down on both sides. A lower path, or another reaction altogether, may exist. Any barrier between the gas and the path's start wasn't searched for in DFT. Beside those counts, a second search from 29 new starts, with another learned potential, offered DFT two further paths. The path that is given came from it. The lowest product was also sought by a second search, from new starts. DFT also relaxed an adsorbed form that an earlier search had met on this surface, for this step or another. That gave the adsorbed complex, in which one gas lies 5.1 Å from the nearest of the surface's reacting atoms.", "zero_point_terms": "They are harmonic, from the vibrations of 17 atoms at and around the reacting bonds, with all the others held.", "warnings": "The optimiser's points go through the program's interface for dynamics, which can warn of a trajectory's energy whenever the search jumps to an unrelated structure. A real change of electronic state at a given structure shows against its single point, and is then listed as a doubt."}, "known_errors": ["This sort of step hasn't been checked against measurements. Where 17 saddles from the same search were set against experiments, mostly for small molecules on silicon and metals, r²SCAN+rVV10's energy from the gas was off by 0.38 eV on average (70% of their mean size), and too low in 16.", "In a random 44 steps with a whole barrier, a harder search from another seed moved that by a mean 0.04 eV (3%), and lowered no highest saddle by over 0.05 eV, but in two it found only a barrier 0.3 or 0.5 eV (5 or 48%) higher. Of eight with a partial or stray path, it lowered one by 1.05 eV (75% of those barriers' mean). Of 11 with no barrier, it gave a saddle in one. ", "Energies are electronic ones, extrapolated to no smearing, with no zero-point, thermal or entropy terms and no spin–orbit coupling. They hold for this slab and coverage, and the slab's size wasn't varied for this case."], "doubts": ["Some of these results are doubtful; see the notes after them."], "reacting_bonds": {"mechanism_searched": "The molecule's Cl goes to Hf. Its H goes to OH, which leaves as H₂O. The proton goes by way of H₂O, which takes it and gives up one of its own.", "site_and_mechanism": "over two bonded atoms", "bonds_to_form": ["Hf101–Cl129", "O131–H130", "O107–H132"], "bonds_to_break": ["Cl129–H130", "O131–H132"], "bonds_free_to_break_or_stay": ["O107–Hf100", "O107–Hf101"]}, "outcome": "One saddle was found on the path. The step's largest rise is from the path's end to the products apart. No H₂O forms on this path, since its O passes an old proton on as it takes the new one, so the path only splits the acid.", "values": [{"quantity": "barrier, on a path that forms no H₂O", "definition": "The energy of the saddle less that of the adsorbed complex. The path itself starts 0.33 eV above the latter, and no barrier between those two was calculated.", "eV": {"r²SCAN+rVV10": 0.34, "HSE06-D3(BJ)": 0.35, "rev-vdW-DF2": 0.31, "RPBE": 0.35, "ωB97M-V": 0.52, "r²SCAN+rVV10 on a finer k-mesh": 0.34}, "agreement": "The slab's 4 methods with dispersion span 0.21 eV, or 62% of r²SCAN+rVV10's value.", "zero_point_term_to_add_eV": {"r²SCAN+rVV10": -0.04}}, {"quantity": "saddle's energy from the gas, on a path that forms no H₂O", "definition": "The energy of the saddle less that of the reactants apart. It's negative where the saddle lies below the gas's level.", "eV": {"r²SCAN+rVV10": -0.87, "HSE06-D3(BJ)": -0.77, "rev-vdW-DF2": -0.68, "RPBE": 0.24, "ωB97M-V": -0.63, "r²SCAN+rVV10 on a finer k-mesh": -0.86}, "agreement": "The slab's 4 methods with dispersion agree on the sign, and span 0.24 eV, or 28% of r²SCAN+rVV10's value. RPBE, without dispersion, has the opposite sign to r²SCAN+rVV10.", "zero_point_term_to_add_eV": {"r²SCAN+rVV10": 0.12}}, {"quantity": "reverse barrier, with further reactions", "definition": "The energy of the saddle less that of the path's end. It isn't that of the equation as written, since other bonds have changed too (in the path's end, H110–O116 formed, and O107–H110 parted).", "eV": {"r²SCAN+rVV10": 1.04, "HSE06-D3(BJ)": 1.16, "rev-vdW-DF2": 0.93, "RPBE": 0.96, "ωB97M-V": 1.29, "r²SCAN+rVV10 on a finer k-mesh": 1.05}, "agreement": "The slab's 4 methods with dispersion span 0.36 eV, or 35% of r²SCAN+rVV10's value.", "zero_point_term_to_add_eV": {"r²SCAN+rVV10": -0.1}}, {"quantity": "largest rise, with further reactions", "definition": "Each method's own largest rise from one state to a later one, between the reactants and the products, among the states that it calculated. In r²SCAN+rVV10 it's from the path's end to the products apart. It isn't that of the equation as written, since other bonds have changed too (in the path's end, H110–O116 formed, and O107–H110 parted).", "eV": {"r²SCAN+rVV10": 2.71, "HSE06-D3(BJ)": 2.51, "rev-vdW-DF2": 2.35, "RPBE": 1.18, "ωB97M-V": 2.74, "r²SCAN+rVV10 on a finer k-mesh": 2.71}, "agreement": "The slab's 4 methods with dispersion span 0.39 eV, or 14% of r²SCAN+rVV10's value.", "zero_point_term_to_add_eV": {"r²SCAN+rVV10": -0.17}}, {"quantity": "adsorption energy", "definition": "The energy of the adsorbed complex less that of the reactants apart. It's negative where the gas binds, before it reacts. Only places near the reacting sites were searched.", "eV": {"r²SCAN+rVV10": -1.2, "HSE06-D3(BJ)": -1.12, "rev-vdW-DF2": -1.0, "RPBE": -0.11, "ωB97M-V": -1.14, "r²SCAN+rVV10 on a finer k-mesh": -1.21}, "agreement": "The slab's 4 methods with dispersion agree on the sign, and span 0.20 eV, or 17% of r²SCAN+rVV10's value. RPBE, without dispersion, has the same sign as r²SCAN+rVV10.", "zero_point_term_to_add_eV": {"r²SCAN+rVV10": 0.16}}, {"quantity": "reaction energy", "definition": "The energy of the products apart less that of the reactants apart. It's negative where the step releases energy. The surface after was relaxed from this path's end, and may not be in its lowest form.", "eV": {"r²SCAN+rVV10": 0.8, "HSE06-D3(BJ)": 0.58, "rev-vdW-DF2": 0.74, "RPBE": 0.46, "ωB97M-V": 0.82, "r²SCAN+rVV10 on a finer k-mesh": 0.8}, "agreement": "The slab's 4 methods with dispersion agree on the sign, and span 0.24 eV, or 30% of r²SCAN+rVV10's value. RPBE, without dispersion, has the same sign as r²SCAN+rVV10.", "zero_point_term_to_add_eV": {"r²SCAN+rVV10": 0.04}}, {"quantity": "reaction energy to the lowest product found", "definition": "The same equation's energy, to the lowest product of a separate search over sites and conformers, which a learned potential proposed and DFT relaxed. No path to that product was calculated. This case's series take this value. Its route or site: over two bonded atoms. In it Hf97 is bonded to O114, O94, O88, O92, O81, N120 and Cl129; Hf103 is bonded to O113, O90, O93, O85, N118 and Cl129; Cl129 is bonded to Hf103 and Hf97. r²SCAN+rVV10 chose that product, and in RPBE the record's other one is lower.", "eV": {"r²SCAN+rVV10": 0.69, "HSE06-D3(BJ)": 0.53, "rev-vdW-DF2": 0.7, "RPBE": 0.76, "ωB97M-V": 0.72, "r²SCAN+rVV10 on a finer k-mesh": 0.69}, "agreement": "The slab's 4 methods with dispersion agree on the sign, and span 0.19 eV, or 28% of r²SCAN+rVV10's value. RPBE, without dispersion, has the same sign as r²SCAN+rVV10."}, {"quantity": "reaction energy before anything leaves, with further reactions", "definition": "The energy of the path's end less that of the reactants apart. It isn't that of the equation as written, since other bonds have changed too (in the path's end, H110–O116 formed, and O107–H110 parted).", "eV": {"r²SCAN+rVV10": -1.91, "HSE06-D3(BJ)": -1.93, "rev-vdW-DF2": -1.61, "RPBE": -0.72, "ωB97M-V": -1.91, "r²SCAN+rVV10 on a finer k-mesh": -1.91}, "agreement": "The slab's 4 methods with dispersion agree on the sign, and span 0.32 eV, or 17% of r²SCAN+rVV10's value. RPBE, without dispersion, has the same sign as r²SCAN+rVV10.", "zero_point_term_to_add_eV": {"r²SCAN+rVV10": 0.21}}, {"quantity": "desorption energy of what leaves, with further reactions", "definition": "The energy of the products apart less that of the path's end. It includes the surface's relaxation afterwards, and no barrier to it was searched for. It isn't that of the equation as written, since other bonds have changed too (in the path's end, H110–O116 formed, and O107–H110 parted).", "eV": {"r²SCAN+rVV10": 2.71, "HSE06-D3(BJ)": 2.51, "rev-vdW-DF2": 2.35, "RPBE": 1.18, "ωB97M-V": 2.74, "r²SCAN+rVV10 on a finer k-mesh": 2.71}, "agreement": "The slab's 4 methods with dispersion agree on the sign, and span 0.39 eV, or 14% of r²SCAN+rVV10's value. RPBE, without dispersion, has the same sign as r²SCAN+rVV10.", "zero_point_term_to_add_eV": {"r²SCAN+rVV10": -0.17}}], "notes": ["In the potential, 4 of the 11 paths that were found reached the product with no saddle."], "states": {"about": "All of these are r²SCAN+rVV10's, unless a key names another method. An atom's number is its place in the cell, and a bonded neighbour is any atom within about 1.3 times the sum of the covalent radii, which at a saddle can be a mere contact. Energies count from the surface before the step, with any arriving gas far away. An imaginary wavenumber is from DFT's curvature along a direction that the optimiser's model gave, so its size is a lower limit. Stiff vibrations are the harmonic ones above 1300 cm⁻¹, of the atoms around the reacting bonds alone. A slab's gap and edges are those of the whole thin slab at its k-points, surface states and underside included, so they aren't the material's own. Where a molecule has no bound empty level, its LUMO is a state of its box. The dipole is the whole cell's, and is positive where its positive end is on top.", "in_order": [{"state": "the surface before the step", "is": "a minimum", "lengths_Å": {"O107–Hf100": 2.17, "O107–Hf101": 2.14}, "stiff_vibrations_per_cm": [1563, 3123, 3498, 3581], "bonded_neighbours_Å": {"Hf100": "O113 2.02, O96 2.05, O107 2.17, O91 2.20, O84 2.22, O85 2.27, N119 2.30", "Hf101": "O114 1.98, O89 2.05, O95 2.06, O107 2.14, O88 2.20, N117 2.20", "O107": "H110 0.99, Hf101 2.14, Hf100 2.17"}, "bader_charges_e": {"Hf100": 2.7, "Hf101": 2.66, "O107": -1.34}, "gap_eV": {"r²SCAN+rVV10": 4.27, "HSE06-D3(BJ)": 5.37}, "band_edges_from_the_vacuum_eV": {"r²SCAN+rVV10": {"highest_filled": -6.02, "lowest_empty": -1.75}, "HSE06-D3(BJ)": {"highest_filled": -6.7, "lowest_empty": -1.33}}, "dipole_e_Å": -0.01}, {"state": "the first arriving gas", "is": "a molecule of HCl", "lengths_Å": {"Cl129–H130": 1.28}, "stiff_vibrations_per_cm": [2974], "bonded_neighbours_Å": {"Cl129": "H130 1.28", "H130": "Cl129 1.28"}, "bader_charges_e": {"Cl129": -0.29, "H130": 0.29}, "homo_lumo_gap_eV": {"r²SCAN+rVV10": 7.77, "HSE06-D3(BJ)": 8.29}}, {"state": "the second arriving gas", "is": "a molecule of H₂O", "lengths_Å": {"O131–H132": 0.96}, "stiff_vibrations_per_cm": [1642, 3811, 3913], "bonded_neighbours_Å": {"O131": "H132 0.96, H133 0.96", "H132": "O131 0.96"}, "bader_charges_e": {"O131": -1.13, "H132": 0.57}, "homo_lumo_gap_eV": {"r²SCAN+rVV10": 7.22, "HSE06-D3(BJ)": 7.97}}, {"state": "the adsorbed complex", "is": "a minimum off the path, the lowest that was found with the gas whole, which may lie at another site", "energy_eV": -1.2, "lengths_Å": {"O131–H130": 1.85, "Cl129–H130": 1.31, "O131–H132": 1.0, "O131–Hf104": 2.48, "H132–O113": 1.77}, "stiff_vibrations_per_cm": [1550, 1616, 2601, 3092, 3117, 3507, 3595, 3820], "bonded_neighbours_Å": {"Hf104": "O115 1.99, O96 2.08, O92 2.09, O108 2.15, O87 2.23, O131 2.48, N120 2.20", "O113": "Hf103 2.03, Hf100 2.06", "Cl129": "H130 1.31", "H130": "Cl129 1.31", "O131": "H133 0.96, H132 1.00, Hf104 2.48", "H132": "O131 1.00"}, "bader_charges_e": {"Hf104": 2.69, "O113": -1.32, "Cl129": -0.4, "H130": 0.37, "O131": -1.22, "H132": 0.64, "sum over the atoms from the gas": -0.01}, "gap_eV": {"r²SCAN+rVV10": 4.26, "HSE06-D3(BJ)": 5.36}, "dipole_e_Å": -0.05, "other_bonds_since_the_reactants": "Hf104–O131 formed"}, {"state": "the path's start", "is": "a minimum", "energy_eV": -0.88, "lengths_Å": {"Hf101–Cl129": 3.5, "O131–H130": 1.5, "O107–H132": 1.75, "Cl129–H130": 1.37, "O131–H132": 0.99, "O107–Hf100": 2.21, "O107–Hf101": 2.18}}, {"state": "the saddle", "is": "a saddle", "energy_eV": -0.87, "lengths_Å": {"Hf101–Cl129": 3.05, "O131–H130": 1.26, "O107–H132": 1.56, "Cl129–H130": 1.5, "O131–H132": 1.03, "O107–Hf100": 2.22, "O107–Hf101": 2.22}, "angles_deg": {"H130–Cl129–Hf101": 89, "O107–Hf101–Cl129": 74, "Cl129–H130–O131": 166, "H132–O131–H130": 92, "O131–H132–O107": 161, "Hf100–O107–H132": 101, "Hf101–O107–H132": 108}, "imaginary_wavenumber_per_cm": 110, "stiff_vibrations_per_cm": [1434, 1556, 1655, 2647, 2875, 3491, 3577, 3807], "bonded_neighbours_Å": {"Hf100": "O113 2.01, O96 2.05, O91 2.20, O84 2.21, O107 2.22, O85 2.22, N119 2.30", "Hf101": "O114 1.97, O95 2.05, O89 2.08, O107 2.22, O88 2.24, N117 2.21, Cl129 3.05", "O107": "H110 1.01, Hf100 2.22, Hf101 2.22", "Cl129": "H130 1.50, Hf101 3.05", "H130": "Cl129 1.50", "O131": "H133 0.96, H132 1.03", "H132": "O131 1.03"}, "bader_charges_e": {"Hf100": 2.69, "Hf101": 2.66, "O107": -1.34, "Cl129": -0.62, "H130": 0.53, "O131": -1.17, "H132": 0.64}, "gap_eV": {"r²SCAN+rVV10": 4.26, "HSE06-D3(BJ)": 5.35}, "dipole_e_Å": -0.05}, {"state": "the path's end", "is": "a minimum", "energy_eV": -1.91, "lengths_Å": {"Hf101–Cl129": 2.73, "O131–H130": 0.98, "O107–H132": 0.98, "Cl129–H130": 2.19, "O131–H132": 1.9, "O107–Hf100": 2.1, "O107–Hf101": 2.17}, "stiff_vibrations_per_cm": [1566, 1602, 3472, 3497, 3529, 3575, 3580, 3864], "bonded_neighbours_Å": {"Hf100": "O113 2.01, O96 2.06, O107 2.10, O84 2.19, O91 2.22, O85 2.25, N119 2.33", "Hf101": "O114 1.99, O95 2.08, O89 2.12, O107 2.17, O88 2.29, N117 2.23, Cl129 2.73", "O107": "H132 0.98, Hf100 2.10, Hf101 2.17", "Cl129": "Hf101 2.73", "H130": "O131 0.98", "O131": "H133 0.96, H130 0.98", "H132": "O107 0.98"}, "bader_charges_e": {"Hf100": 2.69, "Hf101": 2.68, "O107": -1.31, "Cl129": -0.75, "H130": 0.61, "O131": -1.2, "H132": 0.61}, "gap_eV": {"r²SCAN+rVV10": 4.18, "HSE06-D3(BJ)": 5.26}, "dipole_e_Å": -0.07, "other_bonds_since_the_reactants": "H110–O116 formed, and O107–H110 parted"}, {"state": "the surface after the step", "is": "a minimum", "lengths_Å": {"Hf101–Cl129": 2.48}, "stiff_vibrations_per_cm": [1563, 3482, 3551], "bonded_neighbours_Å": {"Hf100": "O113 1.98, O96 2.01, O85 2.12, O84 2.17, O91 2.19, N119 2.16", "Hf101": "O114 1.91, O95 2.09, O89 2.15, O88 2.26, N117 2.20, Cl129 2.48", "Cl129": "Hf101 2.48"}, "bader_charges_e": {"Hf100": 2.65, "Hf101": 2.59, "Cl129": -0.72}, "gap_eV": {"r²SCAN+rVV10": 4.04, "HSE06-D3(BJ)": 5.09}, "band_edges_from_the_vacuum_eV": {"r²SCAN+rVV10": {"highest_filled": -6.42, "lowest_empty": -2.38}, "HSE06-D3(BJ)": {"highest_filled": -7.07, "lowest_empty": -1.98}}, "dipole_e_Å": -0.39}, {"state": "the first leaving gas", "is": "a molecule of H₂O", "lengths_Å": {"O107–H132": 0.96}, "stiff_vibrations_per_cm": [1642, 3811, 3913], "bonded_neighbours_Å": {"O107": "H132 0.96, H110 0.96", "H132": "O107 0.96"}, "bader_charges_e": {"O107": -1.13, "H132": 0.57}, "homo_lumo_gap_eV": {"r²SCAN+rVV10": 7.22, "HSE06-D3(BJ)": 7.97}}, {"state": "the second leaving gas", "is": "a molecule of H₂O", "lengths_Å": {"O131–H130": 0.96}, "stiff_vibrations_per_cm": [1642, 3811, 3913], "bonded_neighbours_Å": {"H130": "O131 0.96", "O131": "H133 0.96, H130 0.96"}, "bader_charges_e": {"H130": 0.57, "O131": -1.14}, "homo_lumo_gap_eV": {"r²SCAN+rVV10": 7.22, "HSE06-D3(BJ)": 7.97}}]}, "structures": {"about": "Positions in Å of the reacting groups and the atoms that hold them, with the vacuum along +z. The minima and saddles are r²SCAN+rVV10's. The slab is periodic in its plane, so two bonded atoms may be printed a cell apart.", "the path's start": "O84 0.88 8.68 14.07; O85 2.71 6.46 14.61; O88 -2.38 11.65 14.62; O89 -1.90 9.14 14.94; O91 3.19 9.12 14.89; O95 -0.12 12.15 15.74; O96 -0.12 7.00 15.77; Hf100 1.70 7.92 15.98; Hf101 -1.35 10.60 16.28; O107 0.52 9.61 16.81; H110 1.17 10.35 17.00; O113 2.31 6.39 17.14; O114 -2.84 11.58 17.12; O116 2.31 11.55 17.11; N117 -2.13 9.00 17.60; N119 3.03 8.98 17.53; Cl129 -0.28 11.96 19.33; H130 0.15 10.67 19.53; O131 0.54 9.22 19.48; H132 0.41 9.17 18.50; H133 -0.18 8.72 19.87", "the saddle": "O84 0.88 8.68 14.07; O85 2.71 6.46 14.61; O88 -2.38 11.66 14.63; O89 -1.89 9.15 14.96; O91 3.19 9.12 14.88; O95 -0.12 12.14 15.73; O96 -0.11 6.99 15.77; Hf100 1.71 7.90 15.97; Hf101 -1.36 10.62 16.34; O107 0.53 9.57 16.83; H110 1.17 10.33 16.99; O113 2.31 6.38 17.14; O114 -2.91 11.57 17.11; O116 2.30 11.53 17.11; N117 -2.16 8.99 17.61; N119 3.05 8.96 17.51; Cl129 -0.48 11.70 19.05; H130 0.07 10.35 19.39; O131 0.51 9.17 19.36; H132 0.47 9.14 18.33; H133 -0.18 8.59 19.70", "the path's end": "O84 0.87 8.70 14.08; O85 2.73 6.46 14.59; O88 -2.37 11.66 14.64; O89 -1.88 9.15 14.98; O91 3.20 9.11 14.88; O95 -0.09 12.14 15.69; O96 -0.08 6.88 15.67; Hf100 1.69 7.91 15.96; Hf101 -1.32 10.62 16.40; O107 0.41 9.37 16.77; H110 1.69 11.38 17.90; O113 2.32 6.39 17.12; O114 -2.94 11.54 17.10; O116 2.33 11.62 17.21; N117 -2.23 9.01 17.64; N119 3.00 9.00 17.54; Cl129 -0.30 11.57 18.75; H130 0.20 9.68 19.74; O131 0.68 8.85 19.58; H132 0.48 9.28 17.74; H133 0.27 8.18 20.12"}, "notes_on_the_results": {"doubts": ["By the path's end, H110–O116 formed, and O107–H110 parted too. The equation doesn't show that, and the energies include it.", "One of the adsorbed forms that were tried reacted as DFT relaxed it, by this step or another, so there may be a way with no barrier.", "In the adsorbed complex, from which the barrier counts, the gas is bonded to Hf104 and not to the reacting site. It binds there by 1.20 eV in r²SCAN+rVV10, so much of that value may be its release, and not the reaction's own barrier."]}, "run_times": ["search for the step's paths with the learned potential PET-MAD and D3(BJ) (133 atoms): 4,054 s on 16 vCPUs (AMD EPYC).", "starts for a second search with the learned potential PET-MAD and D3(BJ) (133 atoms): 278 s on 8 vCPUs (Intel Xeon).", "searches for saddles and their ends with a learned potential, and not DFT (133 atoms): 46 s on one shared H100.", "single points on a second search's paths with the learned potential PET-MAD and D3(BJ) (133 atoms): 178 s on 4 vCPUs (AMD EPYC).", "r²SCAN+rVV10 relaxation, with the learned potential PET-MAD choosing the steps, 12 runs (127 to 133 atoms): 41 to 423 s each on 16 vCPUs (AMD EPYC, Intel Xeon, Intel Xeon 6975P-C).", "r²SCAN+rVV10 single point, with a search for lower electronic states, 17 runs (127 to 133 atoms): 101 to 460 s each on 16 vCPUs (AMD EPYC, Intel Xeon, Intel Xeon 6975P-C, Intel Xeon Platinum 8488C).", "r²SCAN+rVV10 relaxation of a molecule in the DFT code, with the learned potential PET-MAD choosing the steps, 4 runs (2 to 3 atoms): 9 to 30 s each on 8 vCPUs (AMD EPYC, Intel Xeon).", "r²SCAN+rVV10 single point of a molecule in the DFT code, with a search for lower electronic states, 8 runs (2 to 3 atoms): 13 to 44 s each on 8 vCPUs (AMD EPYC, Intel Xeon).", "r²SCAN+rVV10 search for saddles and their ends in the DFT code, with the learned potential PET-MAD choosing the steps (133 atoms): 942 s on 16 vCPUs (AMD EPYC).", "search for the lowest product with the learned potential PET-MAD and D3(BJ), 2 runs (130 to 133 atoms): 288 to 335 s each on 16 vCPUs (AMD EPYC, Intel Xeon).", "first guesses at the step's saddles with the learned potential PET-MAD and D3(BJ) (130 atoms): 397 s on 16 vCPUs (AMD EPYC).", "relaxations with a learned potential, and not DFT (127 atoms): 21 s on one shared H100.", "checks of the proposed structures with the learned potential PET-MAD and D3(BJ) (130 atoms): 42 s on 8 vCPUs (AMD EPYC).", "relaxations with the learned potential PET-MAD and D3(BJ) (127 atoms): 52 s on 8 vCPUs (AMD EPYC).", "rev-vdW-DF2 single point, with a search for lower electronic states, 2 runs (127 to 128 atoms): 61 to 161 s each on 16 vCPUs (AMD EPYC, Intel Xeon).", "RPBE single point, with a search for lower electronic states, 2 runs (127 to 128 atoms): 48 to 107 s each on 16 vCPUs (AMD EPYC, Intel Xeon).", "HSE06-D3(BJ) single point, with a search for lower electronic states (127 atoms): 22 s on one H200.", "ωB97M-V single point, with a search for lower electronic states (127 atoms): 36 s on one H200.", "rev-vdW-DF2 single point of a molecule in the DFT code, with a search for lower electronic states, 4 runs (2 to 3 atoms): 9 to 23 s each on 8 vCPUs (AMD EPYC).", "RPBE single point of a molecule in the DFT code, with a search for lower electronic states, 4 runs (2 to 3 atoms): 6 to 13 s each on 8 vCPUs (AMD EPYC).", "HSE06-D3(BJ) single point of a molecule in the DFT code, with a search for lower electronic states, 4 runs (2 to 3 atoms): 11 to 24 s each on 8 vCPUs (AMD EPYC, Intel Xeon).", "ωB97M-V single point of a molecule in the DFT code, with a search for lower electronic states, 4 runs (2 to 3 atoms): 30 to 67 s each on 8 vCPUs (AMD EPYC, Intel Xeon).", "HSE06-D3(BJ) single point, with a search for lower electronic states (128 atoms): 27 s on one H100.", "ωB97M-V single point, with a search for lower electronic states (128 atoms): 44 s on one H100.", "rev-vdW-DF2 single points on 4 structures in the DFT code, with a search for lower electronic states (133 atoms): 311 s on 16 vCPUs (Intel Xeon 6975P-C).", "RPBE single points on 4 structures in the DFT code, with a search for lower electronic states (133 atoms): 218 s on 16 vCPUs (Intel Xeon 6975P-C).", "HSE06-D3(BJ) single points on 4 structures in the DFT code, with a search for lower electronic states (133 atoms): 80 s on one H100.", "ωB97M-V single points on 4 structures in the DFT code, with a search for lower electronic states (133 atoms): 173 s on one H100.", "r²SCAN+rVV10 single points on 4 structures in the DFT code, with a search for lower electronic states (133 atoms): 2,322 s on 16 vCPUs (AMD EPYC 9755).", "r²SCAN+rVV10 force constants by finite differences in the DFT code, 5 runs (127 to 133 atoms): 1,174 to 1,846 s each on 16 vCPUs (AMD EPYC 9755, Intel Xeon 6975P-C).", "r²SCAN+rVV10 force constants by finite differences in the DFT code, 4 runs (2 to 3 atoms): 27 to 70 s each on 8 vCPUs (AMD EPYC, Intel Xeon)."]}